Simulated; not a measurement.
{"formula": "NbSbO4", "space_group": "P-1", "property": "Mössbauer parameters", "of": {"nucleus": "121Sb"}, "method": {"name": "r²SCAN", "program": "dft", "known_error": "In our tests its isomer shifts missed 16 measured ones by 0.5 mm/s on average, and its quadrupole couplings missed 83 measured ones of various elements, three of them Sb's, by 10% in the median."}, "notes": ["The parameters are for atoms at rest. Velocities are for the γ ray of 37.13 keV. The coupling is eQVzz, for the ground level's tabulated quadrupole moment Q of −543 mb (Stone, IAEA, INDC(NDS)-0833, 2021). A site's number counts its element's sites in the structure's order.", "The isomer shift is against InSb, from the density at the nucleus by a straight line that is fitted to the measured shifts of 16 sites. In our tests that line put InSb itself at +0.47 mm/s, and not at zero. How well it ranks similar crystals hasn't been tested.", "Spin–orbit coupling is left out, which can move the gradients at and beside Sb. In our tests it moved some heavy elements' by next to nothing, and Bi's in Bi₂Se₃ by over half.", "The remaining notes are on the crystal's structure and ground state.", "The gap in r²SCAN is typically 20 to 30% too narrow, by our tests."], "values": {"sites": {"Sb1": {"isomer_shift_mm_per_s": -6.24, "quadrupole_coupling_mm_per_s": 12.93, "Vzz_1e21_V_per_m2": -29.5, "asymmetry": 0.14, "Vzz_axis": "at 36° to its shortest bond (to O)"}, "Sb2": {"isomer_shift_mm_per_s": -6.19, "quadrupole_coupling_mm_per_s": 14.02, "Vzz_1e21_V_per_m2": -32.0, "asymmetry": 0.34, "Vzz_axis": "at 50° to its shortest bond (to O)"}}, "mean_isomer_shift_mm_per_s": -6.21}, "structure": {"cell": {"a": 5.472, "b": 7.614, "c": 8.249, "alpha": 102.81, "beta": 90.43, "gamma": 93.5}, "sites": [["Nb", "2i", 0.2205, 0.3424, 0.1753], ["Nb", "2i", 0.2418, 0.327, 0.6759], ["Sb", "2i", 0.2415, 0.8866, 0.1545], ["Sb", "2i", 0.2761, 0.8449, 0.6507], ["O", "2i", 0.0024, 0.9043, 0.8165], ["O", "2i", 0.0516, 0.8338, 0.3464], ["O", "2i", 0.081, 0.5526, 0.7459], ["O", "2i", 0.185, 0.3136, 0.9535], ["O", "2i", 0.2689, 0.3267, 0.4593], ["O", "2i", 0.4391, 0.545, 0.2317], ["O", "2i", 0.4355, 0.099, 0.6802], ["O", "2i", 0.4622, 0.1485, 0.1704]], "relaxed_in": "r²SCAN", "starting_structure": "a guess, made by putting other elements into another crystal's structure, and relaxing or resizing it with learned potentials"}, "ground_state": {"method": "r²SCAN", "program": "dft", "energy_above_hull_meV_per_atom": 42, "magnetic_order": "none"}, "notes_on_the_results": {"notes": ["By Löwdin's projections, Sb1's valence shell holds 1.76 s and 1.76 p electrons, of which the p orbital along the axis of Vzz holds 0.74 electrons, and the two across it 0.51 each on average; Sb2's valence shell holds 1.76 s and 1.74 p electrons, of which the p orbital along the axis of Vzz holds 0.75 electrons, and the two across it 0.49 each on average. These counts move charge from anions to cations, so they compare only between sites with like neighbours, and to about 0.03 electron. In our tests such counts followed large changes of a gradient, but not always those of about 10%. In a few test crystals an s electron was worth about −19 mm/s of shift, and a p electron +1.", "The remaining notes are on the crystal's structure and ground state.", "The crystal lies 42 meV per atom above another structure of this formula, a measured one (COD 1530606) in space group Pna2_1."]}, "run_times": {"this_property": ["r²SCAN single point with electric field gradients (24 atoms, 120 k-points): 17 s on 16 vCPUs (AMD EPYC).", "r²SCAN single point (24 atoms, 120 k-points): 24 s on 16 vCPUs (AMD EPYC).", "Together these used 11 vCPU-minutes."]}}